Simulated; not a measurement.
{"formula": "BaAuAl6", "space_group": "P4/mmm", "property": "plasma frequency and Fermi velocity", "method": {"name": "r²SCAN", "program": "The DFT code and BoltzTraP2 26.3.1", "known_error": "In our tests on 28 metals, its plasma frequencies missed the measured ones by 13% in the median and were mostly too high, most of all in the magnets Fe and FeSn, at 1.7 and 2.6 times the measured."}, "notes": ["BoltzTraP2 interpolated the bands from 312 irreducible k-points. The sums over the Fermi surface are at 300 K, without spin–orbit coupling. The plasma frequency is Drude's, unscreened. All electrons are taken to have one mean free path λ, which isn't calculated. Correlations that make electrons heavier are left out."], "structure": {"cell": {"a": 4.458, "c": 8.521}, "sites": [["Ba", "1a", 0, 0, 0], ["Au", "1b", 0, 0, 0.5], ["Al", "2h", 0.5, 0.5, 0.1559], ["Al", "4i", 0, 0.5, 0.3327]], "relaxed_in": "r²SCAN", "starting_structure": "a calculated one from the Open Quantum Materials Database"}, "values": {"plasma_frequency_eV": 4.25, "rms_fermi_velocity_1e5_m_per_s": 7.82, "resistivity_times_mean_free_path_1e-16_ohm_m2": 23.0, "lowest_plasma_frequency_eV": 3.29, "highest_plasma_frequency_eV": 4.65, "resistivity_times_mean_free_path_along_best_axis_1e-16_ohm_m2": 20.0, "resistivity_times_mean_free_path_along_worst_axis_1e-16_ohm_m2": 32.7}, "ground_state": {"method": "r²SCAN", "program": "dft", "energy_above_hull_meV_per_atom": 8, "magnetic_order": "none"}, "notes_on_the_results": {"notes": ["The plasma frequency is 4.65 eV in the ab plane and 3.29 along c, with a root mean square of 4.25. On their own k-mesh, these sums have 0.24 states per eV and atom at the Fermi level.", "The resistivity times λ is 20.0 × 10⁻¹⁶ Ω m² in the ab plane and 32.7 along c, with a harmonic mean of 23.0."]}, "run_times": {"this_property": ["r²SCAN single point with band energies, 2 runs (8 atoms, 294 k-points): 12 s (bands at 56 k-points) and 17 s (bands at 126 k-points) on 4 vCPUs (AMD EPYC).", "r²SCAN single point with band energies, 3 runs (8 atoms, 294 k-points): from 9 s (bands at 312 k-points) to 10 s (bands at 320 k-points) on 16 vCPUs (AMD EPYC), summing to 28 s.", "BoltzTraP2, band interpolation and Boltzmann transport, 3 runs (8 atoms, 4 bands): from 5 s (56 irreducible k-points) to 6 s (312 irreducible k-points) on 4 vCPUs (AMD EPYC), summing to 16 s.", "Together these used 10 vCPU-minutes."]}}